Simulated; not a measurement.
{"formula": "BaSe3", "space_group": "P-42_1m", "property": "point defect", "of": {"defect": "Ba vacancy"}, "method": {"name": "HSE06 supercell at one k-point, with the atoms held where r²SCAN+rVV10 left them after a search in PBEsol, and corrected for its size", "program": "VASP 6.6.1, with our DFT code for the band gap and the permittivities, and pydefect 0.10.1 for the correction", "known_error": "This sort of defect wasn't checked systematically, but donors' levels deeper than 0.1 eV were 0.3 eV from measured ones on average, and anion vacancies' 0.5 eV."}, "notes": ["Charges from +4 to −2 were calculated, in a supercell of 48 atoms whose images lie 10.3 Å apart. There, at one mean-value k-point, away from Γ, VASP relaxed 20 defect structures with PBEsol, and then, with r²SCAN+rVV10, the best at each charge that the defect held. A relaxation stops, often at its first step in the second functional, once it is predicted to gain under 4 meV more in the first or 8 meV in the second, and that gain is counted. One that runs out of steps may have up to 50 meV left. The size correction (after Kumagai and Oba) uses a static permittivity of 12.3 to 13.9 by axis.", "Only the nearest neighbours are listed, so longer bonds may be left out.", "The remaining notes are on the crystal's structure and ground state.", "The gap in r²SCAN+rVV10 is typically 20 to 30% too narrow, by our tests."], "caution": "Some of these results are doubtful; see the notes after them.", "structure": {"cell": {"a": 7.297, "c": 4.233}, "sites": [["Ba", "2a", 0, 0, 0], ["Se", "2c", 0, 0.5, 0.1713], ["Se", "4e", 0.1917, 0.6917, 0.4848]], "relaxed_in": "r²SCAN+rVV10", "starting_structure": "a measured one from the Crystallography Open Database"}, "values": {"host_band_gap_eV": 1.91, "stable_charges": null, "transition_levels": [{"charges": "0/-2", "above_valence_band_eV": null, "below_conduction_band_eV": null}]}, "ground_state": {"method": "r²SCAN+rVV10", "program": "our DFT code", "energy_above_hull_meV_per_atom": 0, "magnetic_order": "none"}, "notes_on_the_results": {"notes": ["VASP then ran HSE06 on three of the defect's structures and on the perfect cell, with the atoms held. Those are the states that were stable in r²SCAN or might become so, and the hybrid hasn't tested any other charge. The valence-band top is the perfect cell's highest level, moved by r²SCAN's step from its k-point to the true top, and the gap of 1.9 eV is HSE06's by our DFT code.", "A charge of +2 isn't counted, since its last carriers are probably the band's own, which only so small a cell holds near the defect.", "As the Fermi level rises through the gap, the defect's charge seems to go from +2 to 0, then −2. (+2/0) isn't settled: at a charge of +1, its electron might trap itself in so polar a crystal, and no distortion that would trap it was calculated. Whatever that state's energy, the charges +2 and 0 cross 0.06 eV above the valence-band top and 1.85 eV below the conduction-band bottom. The charge of 0 may not be stable at all, since the state at a charge of +1 may lie lower. (0/−2) isn't settled: at a charge of −1, its hole might trap itself in so polar a crystal, and no distortion that would trap it was calculated. Whatever that state's energy, the charges 0 and −2 cross 0.57 eV above the valence-band top and 1.34 eV below the conduction-band bottom. The charge of 0 may not be stable at all, since the state at a charge of −1 may lie lower.", "Counting from the valence-band top, the study from r²SCAN+rVV10's energies, in the same gap, has (0/−2) unsettled at 0.51 eV.", "At a charge of 0, one Se atom nearby moves 1.7 Å towards the site, and then has 2 Se at 2.36 to 2.48 Å. At a charge of −2, its 12 nearest Se (at first 3.35 to 3.72 Å away) move by under 0.05 Å on average. At a charge of +2, one Se atom nearby moves 1.8 Å towards the site, and then has 2 Se at 2.37 to 2.45 Å.", "At a charge of +2 a carrier has a wide orbital, which in so small a cell gains up to 0.10 eV too much by exchange with itself, so it may be bound that much less.", "The study in r²SCAN has these doubts, which the hybrid hasn't tested. Two or more of the vacancy's holes can bond the anions around it in many ways, and the search began from few of those. In our tests on cations' vacancies a wider one lowered some states by over 1 eV, and changed the stable charges of 25 of 38, mostly by adding a positive one low in the gap. So at the charges that hold that many holes the energy may be too high, and a stable charge or a level may be missing or wrong.", "The remaining notes are on the crystal's structure and ground state.", "Learned potentials relaxed some other structures of this formula and put them higher, and DFT didn't calculate them, so one may still be lower."]}, "run_times": {"this_property": ["Our DFT code, r²SCAN single point, 2 runs (8 atoms): 6 s (48 k-points) and 14 s (160 k-points) on 4 vCPUs (Intel Xeon 6975P-C).", "Our DFT code, r²SCAN single point with band energies, 5 runs (8 atoms): from 6 s (48 k-points, bands at 6 k-points) to 34 s (48 k-points, bands at 47 k-points) on 4 vCPUs, summing to 68 s.", "Our DFT code, HSE06 single point with band energies (8 atoms, 64 k-points, bands at 1 k-point): 53 s on 16 vCPUs (AMD EPYC).", "Our DFT code, r²SCAN DFPT Γ-point phonons, permittivity and Born charges with their ground state (8 atoms, 90 k-points, further k-points of its own for the field's response): 52 s on 16 vCPUs (AMD EPYC).", "pydefect, finite-size charge corrections, 24 runs: 2 to 3 s each on 4 vCPUs (AMD EPYC), summing to 67 s.", "Its runs, timed or not, include those on the perfect crystal, and the semilocal search for the defect's structures."]}}